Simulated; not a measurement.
{"formula": "NaTbO2", "space_group": "I4_1/amd", "property": "orbital make-up of the electronic states", "method": {"name": "r²SCAN, with Löwdin's projections of the states", "program": "our DFT code", "known_error": "In our tests on 61 crystals, our DFT code and VASP agreed within 0.05 eV on a centre and 1 point on a share nine times in ten, but another choice of orbitals often changes a share by 10 to 60% of itself, and typically moves a centre by 0.1 eV, or by 0.3 for an early metal's d and 0.7 for a metal's p."}, "notes": ["Our DFT code projects the states on free atoms' orbitals, made orthogonal by Löwdin's method, and our own script averages over energy, so counts and shares are approximate.", "A shell's centre is the mean energy of the middle 80% of its filled states, over all its element's atoms, and its marks are the means around their 10% and 90% points. Its count includes its share of the bonds, so a formally empty shell has one too.", "What a shell has below the lowest energy that is counted, as in the 2s bands of N, O and F, is left out, so its count can be short.", "Energies are from the valence-band top, and states are counted down to −12 eV. A shell may have gaps between its marks, so its centre is a mean and needn't be a level. Weight in a distant band can pull a mark far out, and the centre too.", "The shares of the highest filled and the lowest empty state are means over any states that are degenerate with them. Those within 0.3 eV can differ, since a flatter band nearby can outweigh that state.", "The d shell of Tb is wide enough to take in part of the neighbours' states, so its weight in the filled states can be too high.", "The remaining notes are on the crystal's structure and ground state.", "Tb is calculated as trivalent, with its 4f electrons held in the core, so their moment and levels are left out. Its PAW file is pslibrary's, regenerated with an added f projector that was set by agreement with VASP.", "Tb's filled 4f level can really lie above the anions' bands, and narrow the gap greatly.", "The gap in r²SCAN is usually too narrow, unless a real 4f level lies inside it."], "caution": "Some of these results are doubtful; see the notes after them.", "values": {"filled_shells": {"Tb 5d": {"electrons_per_atom": 1.3, "centre_eV": -1.79, "lower_mark_eV": -2.5, "upper_mark_eV": -0.9}, "O 2p": {"electrons_per_atom": 5.0, "centre_eV": -1.2, "lower_mark_eV": -2.3, "upper_mark_eV": -0.3}}, "shares_within_0.3_eV_of_the_valence_band_top_percent": {"O 2p": 96, "Tb 5d": 1, "the rest": 3}, "shares_within_0.3_eV_of_the_conduction_band_bottom_percent": {"Tb 5d": 49, "O 2p": 2, "the rest": 49}, "shares_of_the_highest_filled_state_percent": {"O 2p": 97, "the rest": 3}, "shares_of_the_lowest_empty_state_percent": {"the rest": 100}}, "structure": {"origin_choice": 2, "cell": {"a": 4.612, "c": 10.349}, "sites": [["Na", "4a", 0, 0.75, 0.125], ["Tb", "4b", 0, 0.25, 0.375], ["O", "8e", 0, 0.25, 0.1529]], "relaxed_in": "r²SCAN", "starting_structure": "a calculated one from the Materials Project"}, "ground_state": {"method": "r²SCAN", "program": "our DFT code", "energy_above_hull_meV_per_atom": 0, "magnetic_order_without_4f_moments": "none"}, "notes_on_the_results": {"notes": ["The rest of the states lies in shells that aren't named, such as most elements' outer s, or in no orbital, as between the atoms. At the conduction-band bottom it is so large that the named shells are a poor description. Most metals' empty p shells aren't projected on, so their neighbours' counts and shares take in part of that weight.", "The remaining notes are on the crystal's structure and ground state.", "Only estimates put some other structures of this formula higher, so one may still be lower. They rest on stored DFT results in VASP's r²SCAN, shifted by a fit to the scale of our DFT code's r²SCAN. Only the shift depends on structures that a learned potential relaxed."]}, "run_times": {"this_property": ["Our DFT code, r²SCAN single point with density of states (8 atoms, 6×6×6 k-mesh, 13×13×13 k-mesh for the density of states): 9 s on 16 vCPUs (AMD EPYC)."]}}